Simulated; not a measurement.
{"formula": "NaMnBO3", "space_group": "C2/c", "property": "Bader charges", "method": {"name": "r²SCAN+U (U = 1.7 eV on Mn), with Bader's analysis of the density", "program": "our DFT code", "known_error": "In our tests on over 100 crystals, our DFT code's and VASP's mean charges of an element differed by 0.01 e in the median, and by about 0.3 e at most, in perchlorates, where our DFT code's match a calculation with all the electrons."}, "notes": ["A Bader charge is not an oxidation state: in a salt it's usually smaller, and in an alloy it also counts how the atoms share the space.", "Our own script averages the atoms' charges, and gives any maximum of the density on a bond between two like atoms of a non-metal or metalloid to those atoms.", "The remaining notes are on the crystal's structure and ground state.", "In our tests on oxides of divalent Mn or Ni, the gap in r²SCAN with a U was mostly too narrow, by up to 1.8 eV.", "r²SCAN+U can choose the wrong magnetic order, or give one to a crystal that really has none."], "values": {"mean_charges_e": {"Na": 0.89, "Mn": 1.56, "B": 2.4, "O": -1.61}, "mean_basin_volumes_Å3": {"Na": 8.3, "Mn": 9.9, "B": 1.6, "O": 15.0}}, "structure": {"cell": {"a": 5.081, "b": 8.997, "c": 5.775, "beta": 101.53}, "sites": [["Na", "4e", 0, 0.3351, 0.25], ["Mn", "4a", 0, 0, 0], ["B", "4e", 0, 0.6694, 0.25], ["O", "4e", 0, 0.8228, 0.25], ["O", "8f", 0.214, 0.406, 0.6933]], "relaxed_in": "r²SCAN+U (U = 1.7 eV on Mn)", "starting_structure": "a calculated one from the Materials Project"}, "ground_state": {"method": "r²SCAN+U", "program": "our DFT code", "energy_above_hull_meV_per_atom": 16, "magnetic_order": "antiferromagnetic"}, "run_times": {"this_property": ["Our DFT code, r²SCAN+U single point with Bader charges (24 atoms, 168 k-points, spin-polarised): 31 s on 16 vCPUs (Intel Xeon)."]}}